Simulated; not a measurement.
{"formula": "Ta4Fe5Zn", "space_group": "P4/mmm", "property": "magnetic moments under pressure", "method": {"name": "r²SCAN, from cells of slightly less and more volume with the shape and atoms relaxed, at 0 K", "program": "dft", "known_error": "In our tests of r²SCAN on three strongly magnetic metals, the net moment's fall with pressure was within 12% of the measured one in two of them, but three times too small in YFe₂, and in 29 crystals whose d ln m/d ln V was 1 or more, another meta-GGA found no magnetic order in half, and typically differed by a factor of two in the rest."}, "notes": ["The values leave out spin–orbit coupling.", "The remaining notes are on the crystal's structure and ground state.", "r²SCAN puts the magnetic metals Cr, Fe and Co too low in energy beside many of their compounds, so one that has been made can seem unstable, most of all where that element is among its competing phases.", "r²SCAN can give a metal moments that are too large, or that the real one lacks, and can choose the wrong order."], "caution": "The crystal's structure or ground state is in some doubt; see the notes after the results.", "values": {"log_moment_slope_with_log_volume": 2.4, "hydrostatic_bulk_modulus_GPa": 189}, "structure": {"cell": {"a": 3.065, "c": 14.824}, "sites": [["Ta", "2g", 0, 0, 0.1036], ["Ta", "2g", 0, 0, 0.3116], ["Fe", "1c", 0.5, 0.5, 0], ["Fe", "2h", 0.5, 0.5, 0.2066], ["Fe", "2h", 0.5, 0.5, 0.406], ["Zn", "1b", 0, 0, 0.5]], "relaxed_in": "r²SCAN", "starting_structure": "a guess, made by putting other elements into a known structure and scaling its cell"}, "ground_state": {"method": "r²SCAN", "program": "dft", "energy_above_hull_meV_per_atom": 86, "magnetic_order": "antiferromagnetic"}, "notes_on_the_results": {"notes": ["With 2% less and more volume (steps of 0.02 in ln V), and the shape and atoms relaxed, in the same magnetic order, the pressure changes by +3.97 and −3.59 GPa, which is a bulk modulus of 189 GPa. Each 1% of volume changes a by 0.34% and c by 0.33%.", "The integral of the spin density's size, which is 1.06 μB per atom, changes by −4.71% when squeezed and by +4.89% when stretched, so d ln m/d ln V is 2.40.", "The remaining notes are on the crystal's structure and ground state.", "Against the structure on which the magnetic orders were first compared, the lowest one's relaxation strains the crystal by up to 1.1% and shifts atoms by up to 0.12 Å."]}, "run_times": {"this_property": ["r²SCAN relaxation in a fixed cell, 5 runs (20 atoms, 324 k-points, spin-polarised): from 32 s (3 steps) to 92 s (4 steps) on 16 vCPUs (Intel Xeon), summing to 5.6 min."]}}